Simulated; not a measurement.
{"formula": "Sb2S3", "space_group": "P-1", "property": "refractive index and optical absorption", "method": {"name": "r²SCAN+rVV10 by independent particles, moved to HSE06's gap, without excitons, local fields, phonons or spin–orbit coupling", "program": "dft", "known_error": "In our tests on 54 crystals with direct gaps over 1.2 eV, it missed the refractive index measured below the gap by 3% on average, while Abbe numbers were about a quarter too high, and absorption near the edge was often only half the measured."}, "notes": ["Local fields would lower the index and the absorption most for light polarised perpendicular to its layers. In our tests on four layered semiconductors, that index less the one within the layers was 0.2 to 0.6 too high, so a large birefringence may be half the real one, and a small one many times too small or of the wrong sign. If p, d or f levels of Sb form a band edge, spin–orbit coupling mixes them, which can brighten a weak or forbidden transition, though not one that parity forbids, and can shrink the spread between polarisations.", "The onsets share the error of HSE06's gap. In our tests on 150 semiconductors to which it gave 1 to 4 eV, HSE06 missed the measured gap by 0.3 eV on average, and was up to about 1 eV too narrow in ionic ones.", "Coordinates of k are in the reciprocal axes of the conventional cell.", "The remaining notes are on the crystal's structure and ground state.", "The gap in r²SCAN+rVV10 is typically 20 to 30% too narrow, by our tests."], "caution": "The crystal's structure or ground state is in some doubt; see the notes after the results.", "structure": {"cell": {"a": 6.211, "b": 8.804, "c": 10.501, "alpha": 100.19, "beta": 97.85, "gamma": 89.09}, "sites": [["Sb", "2i", 0.0624, 0.1378, 0.1507], ["Sb", "2i", 0.1632, 0.8184, 0.3454], ["Sb", "2i", 0.42, 0.6965, 0.6632], ["Sb", "2i", 0.3882, 0.3664, 0.8343], ["S", "2i", 0.0593, 0.0904, 0.3766], ["S", "2i", 0.0383, 0.27, 0.8752], ["S", "2i", 0.2321, 0.394, 0.2366], ["S", "2i", 0.2777, 0.4308, 0.6141], ["S", "2i", 0.3106, 0.7678, 0.8841], ["S", "2i", 0.4879, 0.892, 0.2608]], "relaxed_in": "r²SCAN+rVV10", "starting_structure": "a guess, made by putting other elements into another crystal's structure, and relaxing or resizing it with learned potentials"}, "values": {"refractive_index_at_long_wavelengths": 2.69, "electronic_permittivity": 7.22, "refractive_index_at_589_nm": 2.95, "refractive_index_at_589_nm_by_polarisation": {"at 47° from c": 2.91, "at 46° from a": 2.94, "at 45° from c": 2.99}, "birefringence_at_long_wavelengths": 0.065, "birefringence_at_589_nm": 0.077, "abbe_number": null, "onset_of_direct_absorption_at_1_per_μm_eV": 2.78, "onset_above_band_gap_eV": 0.35, "onset_of_direct_absorption_at_10_per_μm_eV": 3.0, "direct_absorption_at_589_nm_per_μm": 0, "efficiency_of_an_ideal_solar_cell_0.5_μm_thick_by_direct_absorption_percent": 6.3}, "measured": ["Measured on Sb2S3 (Pnma): electronic permittivity 9.5 (along c, 320 K, infrared reflectance).", "Measured on Sb2S3 (Pnma): refractive index 3.308 (at 1550 nm, crystalline state, ellipsometry).", "Measured on Sb2S3 (stibnite, Pnma): size of the birefringence 0.37 (single crystal, at 431 nm, difference of two measured principal indices).", "Measured on Sb2S3 (stibnite, Pnma): size of the birefringence 0.61 (single crystal, at 610 nm, difference of two measured principal indices).", "Measured on Sb2S3 (stibnite, Pnma): size of the birefringence 0.22 (single crystal, at 656 nm, difference of two measured principal indices)."], "ground_state": {"method": "r²SCAN+rVV10", "program": "dft", "energy_above_hull_meV_per_atom": 39, "magnetic_order": "none"}, "notes_on_the_results": {"notes": ["Every transition is moved up by 0.52 eV, which makes the least direct gap 2.75 eV, as in HSE06. The band gap in HSE06 is 2.44 eV, and without phonons nothing is absorbed between the two.", "The transition across r²SCAN+rVV10's least direct gap, at a point near k = (−0.13, 0.12, 0.07), is weak: its Kane energy 2|p|²/m is 0.13 eV, as a mean over polarisations. The first transition at that point whose mean Kane energy is 1 eV or more lies 0.65 eV higher.", "Some polarisation reaches 1 per μm at 2.75 eV, and at 2.90 eV all of them do, a spread of 0.15 eV. The first polarisation lies at 36° from c and the last at 15° from b, 80° apart.", "Up to 10 eV, the mean ε₂, smoothed, has a peak of 11 at 4.6 eV.", "The mean index rises by 0.2712 from 656 to 486 nm, for an Abbe number of 7.2, which doesn't count, since the crystal absorbs at or near those wavelengths.", "Sunlight (AM1.5G) offers 7.0 mA/cm² above the band gap of 2.44 eV, of which a film 500 nm thick on a mirror, with no reflection at its front, absorbs 3.2 by direct transitions. With only the radiative loss of a perfect absorber with that gap, a film's efficiency would be 6.3%. With so indirect a gap a real film also absorbs with a phonon's help, as silicon does, and could be far more efficient.", "The remaining notes are on the crystal's structure and ground state.", "The crystal lies 39 meV per atom above another structure of this formula, one from the Materials Project in space group Pnma, whose strongest bonds, judged by their lengths, form chains."]}, "run_times": {"this_property": ["HSE06 single point with band energies (20 atoms, 24 k-points, bands at 6 k-points): 35 s on 32 vCPUs (AMD EPYC).", "r²SCAN+rVV10 single point with independent-particle optics, 2 runs (20 atoms, 40 k-points): 21 s (1 k-point for the optics, 37 empty bands) and 7.8 min (100 empty bands) on 16 vCPUs (AMD EPYC).", "Together these used 2.5 vCPU-hours."]}}